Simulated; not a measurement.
{"step": "PtF4* → PtF3* + F*", "covered_by": "Pt*, 20 in the cell, or 12.7 a nm²", "face": "PtSi(011)", "about": "Part of a network of reactions for the thermal atomic layer deposition of PtSi on itself. The slab was cut from the crystal at rev-vdW-DF2's lattice (a = 5.657, b = 3.626, c = 5.967 Å), and is 8.2 Å thick, with its lowest 50% of atoms held and Si outermost. In rev-vdW-DF2 it had the lowest surface energy of 37 endings of 9 low-index faces that aren't polar, each in its smallest cell, at chemical potentials midway between those of the film's equilibria with its two neighbouring solids. In rev-vdW-DF2's tests of this slab with Cl, CO and an adatom, a finer k-mesh than the energies' moved an energy of adsorption by up to 0.02 eV (1.4%), and more held layers by 0.11 eV (9.7%), where the percentages are of those energies' mean size.", "method": "Plane-wave PAW DFT in our DFT code. rev-vdW-DF2 made the structures and vibrations, from starts that learned potentials proposed, and r²SCAN+rVV10, optB88-vdW and RPBE are single points on those structures. optB88-vdW is close kin to rev-vdW-DF2, so their agreement shows little. RPBE has no dispersion, so it binds large fragments too weakly, to the slab and to each other. A star marks what is adsorbed. Energies are electronic, with no zero-point energy unless they say so. PET-MAD ran with D3 dispersion. The slab is Pt48Si48, with its lowest 48 atoms held, in a cell of 1.58 nm² by 27.5 Å, with a dipole correction. Its k-mesh is 2×2 shifted for structures and 2×2 shifted for energies, which are extrapolated from a Gaussian smearing of 0.2 eV. Each energy had a search for lower electronic states. rev-vdW-DF2's also tested for a magnet, and the other methods have spin only where it found one. In a bond or a structure the slab's atoms are marked (s) and the layer's (l), and z is from the slab's highest atom under the layer alone. Atoms count as bonded within 1.22 times the sum of their covalent radii plus 0.1 Å, and hollows of different stacking aren't told apart. Wavenumbers are with the slab held still, so by the reduced mass the stretch of a bond to one of its atoms is too low, by up to about half where that atom is much the lighter. The layer is held still too, so the stretch of a heavy atom's bond to one of its light atoms can be several times too low. The layer serves as the surface. Its atoms stay near their places in the lowest arrangement found in which all touch the slab, and none of the slab's moves by over about 1.8 Å. Each energy is taken against that layer alone. Whatever the equation names is added to the whole layer. Whether such a layer would form, or last at a process's temperature, isn't tested here. Each reactant and product is at its lowest found, in a cell of its own with the whole layer.", "the_layer_alone_in_rev-vdW-DF2": {"copies_by_their_bonds": {"Pt to 1 Pt and 2 Si": 8, "Pt to 2 Pt and 2 Si": 4, "Pt to 1 Pt and 1 Si": 4, "Pt to 3 Pt and 2 Si": 4}, "contacts_of_bonding_length_between_copies": {"Pt–Pt": 40}, "it_rebuilds_the_face": "It moves atoms of the slab by up to about 1.8 Å."}, "search": "The learned potential PET-MAD began 18 scans and 40 guesses with the bonds half made, and refined the lowest. DFT tried 1 of its lowest paths, and a lower one may exist. Moves between sites are taken to be faster than the step.", "known_errors": ["Against 15 barriers of small molecules on Ru, Rh, Ir and NiAl, derived from measurements (three are those of functionals that match molecular beams, one of them RPBE), the mean absolute error was 0.41 eV (46% of the mean size) in rev-vdW-DF2, 0.50 (55%) in r²SCAN+rVV10, 0.35 (39%) in optB88-vdW and 0.16 (18%) in RPBE. On average rev-vdW-DF2 put the 7 from the gas 0.56 eV (77%) too low, the 5 splittings on the surface 0.29 eV (31%) too low and the 3 recombinations 0.28 eV (22%) too high. In rev-vdW-DF2, 29 differences between them of over 0.2 eV (0.87 on average) were 58% off, and 86% had the right sign. So rev-vdW-DF2 missed our pass mark (0.2 eV and 25%, with differences under 50% off and 85% right in sign). RPBE met it. Trends between faces are barely tested. No measured case had a halogen, a precursor or a large ligand, or was on Mo or a silicide.", "In all 26 whole reactions that were checked against tabulated enthalpies (of metal halides, carbonyls and RuO₄), all four methods put the way from the gaseous precursor to the film too far uphill, by a mean 1.6 to 1.9 eV a molecule (47% to 57% of the mean size). Their spread doesn't show this error, and how it's shared among the steps is unknown.", "That check is of clean faces. Among spectators only two values were checked, water's binding among O on Ru and CO's barrier to burning among O on Rh (with 0.44 of a layer, against the measured 0.5), and the mean absolute error was 0.18 eV (20% of the mean size) in rev-vdW-DF2, 0.33 (37%) in r²SCAN+rVV10, 0.18 (21%) in optB88-vdW and 0.27 (30%) in RPBE. These are too few for a pass.", "A lower arrangement may exist. A fragment that is no step's reactant has seldom had such a start.", "Of 161 random states and tops on covered faces, a search twice as long from another seed found one lower by over 0.1 eV for 29 (18%), by 1.12 eV at most, and only a higher one for 25. It found one for 1 of the 2 that had none.", "In 14 random cases with no spin in the narrower cells, VASP's r²SCAN+rVV10 gave the saddles' heights over their two ends within 0.008 eV of this program's on average (1.0% of their mean size), and 0.04 eV at worst."], "outcome": "The top is a saddle that was converged on DFT's forces, with a negative curvature along its mode. DFT relaxations from its two sides gave the structures before and after it. Those could stop at 0.05 eV/Å, so either may be a shelf and no true minimum.", "top_above_the_reactants_eV": {"covered": {"r²SCAN+rVV10": 0.2, "optB88-vdW": -0.15, "RPBE": -0.2}, "clean": {"rev-vdW-DF2": 0.06, "r²SCAN+rVV10": 0.14, "optB88-vdW": 0.05, "RPBE": 0.16}}, "top_above_the_products_eV": {"covered": {"r²SCAN+rVV10": 1.46, "optB88-vdW": 1.37, "RPBE": 1.35}, "clean": {"rev-vdW-DF2": 1.63, "r²SCAN+rVV10": 1.71, "optB88-vdW": 1.59, "RPBE": 1.9}}, "reaction_energy_eV": {"covered": {"r²SCAN+rVV10": -1.26, "optB88-vdW": -1.52, "RPBE": -1.55, "signs": "agree"}, "clean": {"rev-vdW-DF2": -1.56, "r²SCAN+rVV10": -1.57, "optB88-vdW": -1.54, "RPBE": -1.74}}, "rise_of_the_top_from_the_clean_face_eV": {"rev-vdW-DF2": 1.84, "r²SCAN+rVV10": 1.75, "optB88-vdW": 1.56, "RPBE": 1.57, "range": "0.28 eV, 17% of their mean size (0.28 eV without RPBE)", "signs": "agree"}, "rates": {"about": "By transition-state theory, at kT/h over the highest in free energy of the top and the two sides, with no tunnelling, diffusion or count of equivalent paths. Where two fragments meet, a constant is per site, and is to be multiplied by both coverages. The adsorbate's atoms vibrate harmonically on a rigid slab, with imaginary modes and those under 50 cm⁻¹ raised to that, which understates the entropy of what is loosely bound. They leave out the layer's own vibrations and the entropy of its arrangements.", "°C": [200, 300, 400], "forward": {"rev-vdW-DF2_zero_point_change_to_the_top_eV": -0.02, "rev-vdW-DF2_prefactor_over_the_top_at_300_°C_per_s": "5.0e+12", "log10_rate_constant_per_s": {"rev-vdW-DF2": [10.9, 11.3, 11.5], "r²SCAN+rVV10": [10.7, 11.1, 11.4], "optB88-vdW": [13.0, 13.1, 13.1], "RPBE": [13.0, 13.1, 13.1], "range": [2.3, 2.0, 1.7], "range_without_RPBE": [2.3, 2.0, 1.7]}}, "backward": {"rev-vdW-DF2_zero_point_change_to_the_top_eV": 0.0, "rev-vdW-DF2_prefactor_over_the_top_at_300_°C_per_s": "2.3e+12", "log10_rate_constant_per_s": {"rev-vdW-DF2": [-4.5, -1.5, 0.5], "r²SCAN+rVV10": [-3.2, -0.5], "optB88-vdW": [-3.7, -0.8, 1.3], "RPBE": [-4.0, -1.0, 1.1], "range_without_RPBE": [1.3, 1.0, 0.9]}}}, "in_rev-vdW-DF2": {"apart": {"PtF4*": "Pt to 1 Pt; F to 1 Pt (×3)", "PtF3*": "Pt to 2 Pt; F to 1 Pt (×2)", "F*": "F to 1 Si"}, "along_the_path": {"before": {"eV_against_the_top_on_the_structures_mesh": -0.12, "parting_Pt1–F4_Å": 2.13, "bonded": "Pt to 1 Pt; F to 1 Pt (×2); F to 1 Si"}, "top": {"eV_against_the_top_on_the_structures_mesh": 0.0, "parting_Pt1–F4_Å": 2.44, "bonded": "Pt to 2 Pt; F to 1 Pt (×2); F to 1 Si"}, "after": {"eV_against_the_top_on_the_structures_mesh": -0.74, "parting_Pt1–F4_Å": 3.43, "bonded": "Pt to 2 Pt; F to 1 Pt (×2); F to 1 Si"}}, "at_the_top": {"bonds_to_the_slab_Å": {"Pt1–Pt(l)": [2.75, 2.89], "F3–Pt(l)": [2.3], "F4–Si(s)": [1.68], "F5–Pt(l)": [2.23]}, "own_bonds_Å": {"Pt1–F2": 1.95, "Pt1–F3": 1.98, "Pt1–F5": 1.99}, "bader_charge_e": -1.41, "bader_charges_e": {"Pt1": 1.06, "F2": -0.52, "F3": -0.56, "F4": -0.81, "F5": -0.58}, "work_function_eV": {"the_layer_alone": 5.53, "with_it": 6.02}, "wavenumbers_cm-1": "125i 40 60 87 93 143 163 176 202 239 301 477 503 506 518", "structure_Å": "Pt1 0.00 0.00 2.57; F2 -0.26 1.81 3.24; F3 -1.96 -0.25 2.57; F4 0.29 -2.42 2.66; F5 1.97 0.26 2.69; Pt(l) -0.20 1.83 0.34; Pt(l) 0.13 -0.91 -0.02; Pt(l) -2.48 0.15 0.36; Si(s) 0.27 -2.99 1.09; Pt(l) 2.63 1.55 1.00"}}, "notes": ["Where a top lies below the reactants or the products, the barrier is only the rise to the higher of those."], "doubts": ["Some of these results are doubtful; see the notes after them."], "notes_on_the_results": {"doubts": ["PtF4* moves distant atoms of the slab or the layer by up to 0.51 Å, so its energy may include a change of the face itself.", "In rev-vdW-DF2 1 of 5 starts of PtF4* didn't stay as they were. The lowest of those became PtF3* + F*, 0.62 eV below the given state, which may be short-lived.", "PtF3* moves distant atoms of the slab or the layer by up to 0.89 Å, so its energy may include a change of the face itself.", "In rev-vdW-DF2 4 of 5 starts of PtF3* didn't stay as they were. The lowest of those became PtF* + 2 F*, 3.63 eV below the given state, which may be short-lived.", "In rev-vdW-DF2 1 of 5 starts of PtF3* on the clean face didn't stay as they were. The lowest of those became PtF2* + F*, 1.42 eV below the given state, which may be short-lived.", "F* moves an atom of the slab or the layer by 1.07 Å, so it doesn't simply lie on the face as that was cut.", "The top moves distant atoms of the slab or the layer by up to 1.08 Å, so its energy may include a change of the face itself.", "The layer itself may not last. In rev-vdW-DF2 a structure of it in which one of the slab's atoms left its site lay 0.66 eV lower, and was set aside."]}, "run_times": ["a search for a fragment's layers with the learned potential PET-MAD (128 atoms): 9,086 s on 16 vCPUs (AMD EPYC).", "anneals by molecular dynamics, and relaxations with a learned potential, and not DFT (116 atoms): 107 s on one shared H100.", "relaxations with a learned potential, and not DFT (116 atoms): 4 s on one shared H100.", "rev-vdW-DF2 relaxation of a slab in our DFT code, 4 runs (116 atoms): 166 to 370 s each on 16 vCPUs (AMD EPYC, Intel Xeon).", "rev-vdW-DF2 single point on a slab in our DFT code, with a search for lower electronic states, 6 runs (116 to 121 atoms): 40 to 553 s each on 16 vCPUs (AMD EPYC, Intel Xeon).", "a search for a fragment's poses with the learned potential PET-MAD (121 atoms): 926 s on 16 vCPUs (Intel Xeon).", "a search for a step's saddles with the learned potential PET-MAD (121 atoms): 1,471 s on 16 vCPUs (Intel Xeon).", "rev-vdW-DF2 search for a saddle and its ends in our DFT code, with the learned potential PET-MAD choosing the steps (121 atoms): 1,265 s on 16 vCPUs (Intel Xeon).", "r²SCAN+rVV10 single point on a slab in our DFT code, with a search for lower electronic states, 3 runs (116 to 121 atoms): 223 to 451 s each on 16 vCPUs (AMD EPYC, Intel Xeon).", "optB88-vdW single point on a slab in our DFT code, with a search for lower electronic states, 3 runs (116 to 121 atoms): 54 to 91 s each on 16 vCPUs (AMD EPYC, Intel Xeon).", "RPBE single point on a slab in our DFT code, with a search for lower electronic states, 3 runs (116 to 121 atoms): 47 to 81 s each on 16 vCPUs (AMD EPYC).", "rev-vdW-DF2 force constants of an adsorbate by finite differences in our DFT code (121 atoms): 921 s on 16 vCPUs (AMD EPYC)."]}